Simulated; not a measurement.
{"formula": "SrSc2(SeO3)4", "space_group": "P-1", "property": "point defect", "of": {"defect": "F on O's site", "site": ["O", "2i", 0.2837, 0.0168, 0.6795]}, "method": {"name": "r²SCAN supercell at one k-point, searched from several starting structures in PBEsol, corrected for its size, and set against HSE06's band edges", "program": "VASP 6.6.1, with our DFT code for the band edges and the permittivity, and pydefect 0.10.1 for the correction"}, "notes": ["Only the nearest neighbours are listed, so longer bonds may be left out.", "The remaining notes are on the crystal's structure and ground state.", "The gap in r²SCAN is typically 20 to 30% too narrow, by our tests."], "caution": "Some of these results are doubtful; see the notes after them.", "structure": {"cell": {"a": 5.323, "b": 7.026, "c": 7.769, "alpha": 85.86, "beta": 89.14, "gamma": 84.6}, "sites": [["Sr", "1a", 0, 0, 0], ["Sc", "1b", 0, 0, 0.5], ["Sc", "1e", 0.5, 0.5, 0], ["Se", "2i", 0.0111, 0.5472, 0.7337], ["Se", "2i", 0.478, 0.1924, 0.6921], ["O", "2i", 0.023, 0.7098, 0.5642], ["O", "2i", 0.1489, 0.6528, 0.8983], ["O", "2i", 0.2365, 0.9385, 0.2835], ["O", "2i", 0.2837, 0.0168, 0.6795], ["O", "2i", 0.3016, 0.4285, 0.2198], ["O", "2i", 0.4161, 0.2388, 0.9029]], "relaxed_in": "r²SCAN", "starting_structure": "a guess, made by putting other elements into another crystal's structure, and relaxing or resizing it with learned potentials"}, "values": {"stable_charges": null, "transition_levels": null, "formation_energy_with_fermi_level_at_valence_band_top_eV": null, "formation_energy_with_fermi_level_in_mid_gap_eV": null}, "ground_state": {"method": "r²SCAN", "program": "our DFT code", "energy_above_hull_meV_per_atom": 2, "magnetic_order": "none"}, "notes_on_the_results": {"notes": ["Charges from +1 to −3 were calculated, in a supercell of 76 atoms whose images lie 10.6 Å apart. There, at one mean-value k-point, away from Γ, VASP relaxed 21 defect structures with PBEsol, and then, with r²SCAN, the best at each charge that the defect held. A relaxation stops, often at its first step in the second functional, once it is predicted to gain under 4 meV more in the first or 8 meV in the second, and that gain is counted. One that runs out of steps may have up to 50 meV left. The size correction (after Kumagai and Oba) uses a static permittivity of 9 to 46 by axis. Of three sites it is on the one that is lowest at a charge of +1, by 0.03 and 0.19 eV in PBEsol. Its other charges were started only there, and on another site its levels may differ. Of the six sites that O has, only three were calculated.", "The band edges are HSE06's, by our DFT code, 5.6 eV apart. Aligned by the mean electrostatic potential, HSE06's valence-band top lies 0.58 eV below r²SCAN's, and its conduction-band bottom 0.51 eV above r²SCAN's, whose gap is 4.54 eV with the supercell's settings. Unless it is said below, a deep level stays put while those edges move, so its depth changes by that edge's shift.", "The defect's levels aren't settled, since at a charge of −2 and −3 the whole cell rearranged. Started from the same rearrangement, the perfect supercell gains nothing that matters in PBEsol, so the rearrangement is the defect's own, and reaches too far for this cell.", "The study goes on without counting those runs of the defect, so none of the numbers below is settled. That leaves no calculated state at a charge of −2 and −3, though one there may be stable. It may lie far lower, so any formation energy below may be far too high, and any charge beyond those that were calculated is a guess. As the Fermi level rises through the gap, the defect's charge goes from +1 to 0, then −1. (+1/0) lies 2.65 eV above the valence-band top and 2.98 eV below the conduction-band bottom. (0/−1) lies 2.75 eV above the valence-band top and 2.88 eV below the conduction-band bottom. A missing state could only deepen the donor level.", "At a charge of +1, it has 1 Se at 2.04 Å and 1 Sc at 2.07 Å, where O had 1 Se at 1.69 Å and 1 Sc at 2.09 Å, and lies 0.5 Å off the site. At a charge of 0, with one unpaired electron and 59% of the atoms' spin on one Se, it has 1 Sc at 2.00 Å and 1 Sr at 2.50 Å, where O had 1 Se at 1.69 Å and 1 Sc at 2.09 Å (of which 1 Se is now 2.52 Å away), and lies 0.4 Å off the site. At a charge of −1, it has 1 Sc at 1.96 Å and 1 Sr at 2.46 Å, where O had 1 Se at 1.69 Å and 1 Sc at 2.09 Å (of which 1 Se is now 2.79 Å away), and lies 0.3 Å off the site, and one O atom has moved 1.0 Å away from the defect's site.", "Formation energy, not settled: 1.47 eV with the Fermi level in mid-gap (−1.11 eV at the valence-band top and −1.35 eV at the conduction-band bottom), under the conditions of growth that favour the defect most, with chemical potentials, counted from the elements at 0 K, of −2.90 eV for F and −1.10 eV for O, in equilibrium with O₂ gas at 1000 K and 1 bar, elemental Se, solid Sc₂(SeO₃)₃ from the Materials Project and solid Sc(SeO₃)F from the Materials Project. Where the energy is below zero, the defect would form until it had moved the Fermi level. These energies put the crystal 2 meV per atom above its competing phases of other formulas, which is within the functional's error, so it is taken as level with them, which narrows the chemical potentials' range or fixes them.", "At a charge of 0 the defect can capture an electron from the conduction-band bottom, which frees 2.88 eV. Its luminescence isn't settled, since its levels aren't, so these numbers are only for information. The atoms then move, by 8.5 amu^½ Å in mass-weighted distance, and give 1.55 eV to phonons, so the emission peaks at 1.33 eV. Of that relaxation, 0.45 eV is the correction for the cell's size, mostly for the ions' polarisation beyond it. The motion and its forces are only those within the cell. By the forces that set off that motion, the phonons' mean energy is 56 meV, and so the Huang–Rhys factor is 28. That makes the band 0.70 eV wide at half its height in the cold, and 0.78 eV at 300 K. The two states' parabolas cross 0.29 eV up, which is the classical barrier to capture without light. Any error in HSE06's gap passes into these energies.", "At a charge of −1, −2 and −3 at least one starting structure didn't settle, or rearranged the whole cell, and is left out.", "These further numbers aren't settled. States at a charge of −2 and −3 aren't counted, since the whole cell rearranged. If they are counted, then by r²SCAN's own states, at +1, 0, −1, −2 and −3, (−1/−3) lies 1.53 eV below the conduction-band bottom, and the uncounted state at a charge of −2 misses being stable by 0.40 eV."], "on_the_method": {"known_error": "Twenty donors' levels were 0.15 eV from measured ones on average, but the seven deeper than 0.1 eV were 0.4 off and the worst 1.4; formation energies were 0.5 eV off for Schottky and Frenkel pairs, nearly all in halides, and a like calculation of neutral oxygen vacancies was 0.8 eV off."}}, "run_times": {"this_property": ["Our DFT code, r²SCAN single point (19 atoms, 36 k-points): 10 s on 4 vCPUs (Intel Xeon).", "Our DFT code, HSE06 single point with band energies (19 atoms, 24 k-points, bands at 4 k-points): 1.9 min on 16 vCPUs (AMD EPYC).", "Our DFT code, r²SCAN single point with band energies (19 atoms, 64 k-points, bands at 4 k-points): 9 s on 16 vCPUs (AMD EPYC).", "Our DFT code, r²SCAN DFPT Γ-point phonons, permittivity and Born charges with their ground state (19 atoms, 36 k-points, further k-points of its own for the field's response): 46 s on 16 vCPUs (AMD EPYC).", "pydefect, finite-size charge corrections, 24 runs: 2 to 6 s each on 4 vCPUs (AMD EPYC), summing to 90 s.", "Its runs, timed or not, include those on the perfect crystal, and any on an element, but not those behind its hull of competing phases."]}}